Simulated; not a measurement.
{"formula": "KNaV4O9·2H2O", "space_group": "C2/c", "property": "band gap", "method": {"name": "HSE06, without phonons or spin–orbit coupling", "program": "dft", "known_error": "In our tests on seven magnetic oxides of Ti or V, HSE06's gap was 0.9 to 2.2 eV wider than the measured one."}, "notes": ["Excitations within a partly filled d shell can absorb light far below this gap.", "Coordinates of k are in the reciprocal axes of the conventional cell.", "The remaining notes are on the crystal's structure and ground state.", "r²SCAN+U can choose the wrong magnetic order, or give one to a crystal that really has none.", "A U can give moments to a compound with one d electron that really has none, as it does the metal SrVO₃, and VO₂, whose ions really pair."], "structure": {"cell": {"a": 8.266, "b": 15.51, "c": 8.346, "beta": 90.37}, "sites": [["K", "4e", 0, 0.0117, 0.25], ["Na", "4e", 0, 0.3475, 0.25], ["V", "8f", 0.0976, 0.7965, 0.0378], ["V", "8f", 0.2069, 0.2916, 0.844], ["O", "4e", 0, 0.7572, 0.25], ["O", "8f", 0.0966, 0.1, 0.5214], ["O", "8f", 0.1052, 0.2515, 0.039], ["O", "8f", 0.1724, 0.4523, 0.1522], ["O", "8f", 0.2075, 0.3962, 0.8345], ["O", "8f", 0.2095, 0.2541, 0.3549], ["H", "8f", 0.1638, 0.4886, 0.6895], ["H", "8f", 0.1856, 0.4536, 0.0367]], "relaxed_in": "r²SCAN+U (U = 1 eV on V)", "starting_structure": "a measured one from the Crystallography Open Database"}, "values": {"band_gap_eV": 3.81, "gap_type": "direct", "valence_top_at": "Γ", "conduction_bottom_at": "Γ", "least_direct_gap_eV": 3.81, "sizes_of_the_largest_moments_within_atomic_spheres_μB": {"V": 0.7}}, "ground_state": {"method": "r²SCAN+U", "program": "dft", "energy_above_hull_meV_per_atom": 13, "band_gap_eV": 2.2, "magnetic_order": "antiferromagnetic"}, "notes_on_the_results": {"notes": ["The valence bands are as high at the zone-boundary point k = (0, 1, 0), to within 0.01 eV."]}, "run_times": {"this_property": ["HSE06 single point with band energies (42 atoms, 3×3×3 k-mesh, bands at 6 k-points, spin-polarised): 97 s on 32 vCPUs (AMD EPYC)."]}}